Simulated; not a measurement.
{"material": "rutile TiO₂ with 2 In for Ti and 1 O vacancy in 24 formula units, in the lowest arrangement found, stress-free", "wanted": "its permittivity, soft modes and gap, as a capacitor's dielectric", "series": ["rutile TiO₂ with 2 M for Ti and 1 O vacancy in 24 formula units, in the lowest arrangement found, stress-free: M changes", "rutile TiO₂ with n times 2 In for Ti and 1 O vacancy, in the lowest arrangement found, stress-free: the share changes"], "method": "Plane-wave PAW DFT in VASP 6.6.1 (a patched build, r10), at 0 K and without spin, in a neutral periodic cell, Ti₂₂In₂O₄₇. It has a cutoff of 600 eV, mostly the GW potentials, a correction for Pulay stress, and 4 k-points, moved a quarter of a step off Γ. The learned potential PET-MAD relaxed all 100 distinct arrangements of the added and missing atoms. It then searched for distortions from 222 shaken starts, and PBEsol relaxed its lowest 7 minima and went on from the lowest. The arrangements had two searches, of which the second and longer favoured symmetric ones, and replaced the first only if PBEsol put it 3 meV per formula unit lower. As the cell repeats, its added In atoms form endless rows of sites under 4.7 Å apart. Each functional relaxed the atoms and the lattice itself, and went on downhill wherever a vibration at Γ was unstable, alone or with a strain, whose stiffness was taken from the learned potential. So only distortions with this cell's period were tried. Force constants are by central differences: along all 210 directions in PBEsol, and along the soft and polar ones (27 in r²SCAN+rVV10 and 30 in the LDA) in the others, with PBEsol's between the rest. Optical permittivities and Born charges are by perturbation theory, which VASP doesn't have for meta-GGAs. So each permittivity that is labelled r²SCAN+rVV10 has that functional's structure and forces, but PBEsol's optical part and Born charges on that structure. For fields of 1 MV/cm, the atoms are relaxed at fixed strain under the field's forces on their zero-field Born charges, with the symmetry that the field leaves. Gaps are on a finer mesh through Γ. A hybrid's is for the r²SCAN+rVV10 structure, as PBEsol's gap there plus the hybrid's change from it on a coarse mesh. The dielectric-dependent hybrid is PBE0 with its share of exact exchange set to 1 over PBEsol's mean optical permittivity there.", "definitions": "Permittivities are relative and at fixed strain, for one domain with classical ions at 0 K, and have no part from moving walls, hopping defects or carriers. a, b and c are the conventional axes of the ideal rutile structure, as this cell deforms them. Where it shears them, values along a, b and c are along the three perpendicular directions that lie nearest to them. A mean is a third of the trace. A numerical range is for every force constant being 0.1 eV/Å² stiffer or softer, and a permittivity is given as over a value where a direction that carries a dipole is too flat to resolve. The permittivity between two fields is the change in electric displacement over the change in field, each applied to the relaxed cell. An axis's soft mode is the lowest transverse vibration that gives at least a tenth of the ions' permittivity along it, or else the one that gives most. Where several give about a tenth, a slight change in the forces can change which that is. A negative frequency is an imaginary one. A polar distortion is one that allows a polarisation which the ions on their ideal sites wouldn't, and may be only a dopant's off-centring. Shifts are from the nearest ideal sites, less the anions' mean shift. Their polarisation has no part from the electrons, and includes that of the atoms that move around a dopant or vacancy, which isn't ferroelectricity. Space groups hold within 0.012 Å, and coordinations are Hoppe's effective ones. A cell's framework is the bonds of the cations on Ti's sites, up to 1.3 times each one's mean length. The cell counts as its phase while it keeps most of the ideal framework's bonds, gains few others, and keeps roughly its shape, so it may be tilted, distorted, or rebuilt around a dopant.", "known_errors": ["Against measurements, where the first method is judged by marks that were set beforehand. In these checks alone, a cell with any polar distortion counts as having a 1/ε of 0, since none of the measured crystals is ferroelectric.", "1/ε of rutile, anatase, SnO₂ and GeO₂ at room temperature, in r²SCAN+rVV10, PBEsol and the LDA: 7 values are off by a mean 27%, 31% and 21%, or with signs −23%, −31% and −19% (mark 20%). That misses.", "1/ε of rutile, titanates and BaZrO₃ under 50 K, in r²SCAN+rVV10, PBEsol and the LDA: 6 values are off by a mean 32%, 49% and 31%, or with signs −27%, −49% and −2.7% (mark 20%). That misses.", "1/ε between undoped oxides or their axes, in r²SCAN+rVV10, PBEsol and the LDA: 20 changes are off by 23%, 24% and 26% of their mean size (mark 50%); the sign is right in 20, 20 and 20 of 20 (mark 80%). That passes. Scored again afterwards, with each polar cell's own permittivity: 20 changes are off by 24%, 26% and 26% of their mean size; the sign is right in 20, 19 and 20 of 20.", "1/ε with doping or alloying, in rutile, perovskites and MgO, where Al in rutile has only a sign, in r²SCAN+rVV10, PBEsol and the LDA: 7 changes are off by 132%, 122% and 136% of their mean size (mark 50%); the sign is right in 8, 5 and 7 of 10 (mark 80%). That misses. Scored again afterwards, with each polar cell's own permittivity: 7 changes are off by 62%, 72% and 63% of their mean size; the sign is right in 8, 6 and 7 of 10.", "SrTiO₃'s permittivity between ±1 MV/cm at room temperature, from a fit that is probably extrapolated, and which of two directions in rutile a field lowers more, in r²SCAN+rVV10, PBEsol and the LDA: 1 value is off by 39%, 54% and 17%, or with signs 39%, 54% and 17% (mark 30%); the sign is right in 1, 1 and 1 of 1 (mark 100%). That misses.", "Undoped oxides' soft modes at room temperature, in r²SCAN+rVV10, PBEsol and the LDA: 11 values are off by a mean 17%, 27% and 15%, or with signs −14%, −27% and −9% (mark 15%). That misses.", "Undoped oxides' lattice constants at room temperature, in r²SCAN+rVV10, PBEsol and the LDA: 12 values are off by a mean 0.2%, 0.3% and 1.2%, or with signs −0.2%, −0.3% and −1.2% (mark 0.5%). That passes.", "Undoped oxides' optical permittivity, which for the first method is PBEsol's on its structure, in r²SCAN+rVV10, PBEsol and the LDA: 7 values are off by a mean 15%, 16% and 15%, or with signs 15%, 16% and 15% (mark 10%). That misses.", "Undoped oxides' gaps, mostly optical ones, in HSE06, the dielectric-dependent hybrid, r²SCAN+rVV10, PBEsol and the LDA: 18 values are off by a mean 8%, 6%, 29%, 42% and 40%, or with signs −2.6%, 3.0%, −29%, −42% and −40% (mark 10%); 11 changes are off by 38%, 20%, 38%, 48% and 43% of their mean size (mark 50%); the sign is right in 10, 11, 10, 9 and 10 of 11 (mark 80%). That passes.", "Undoped rutile TiO₂ is much too soft here. Its permittivity in r²SCAN+rVV10 is about 270 along a and 440 along c, against a measured 90 and 167 at room temperature, and 115 and 251 at 4 K (Samara and Peercy). So it probably turns polar too readily with strain or dopants. In PBEsol even the stress-free crystal distorts, by its vibration at (½, ½, ¼), which the real one doesn't.", "A ferroelectric cell's permittivity is that of one frozen domain. So a dopant or strain that makes it more polar can lower it here, and yet raise it at room temperature, by bringing the Curie point nearer. No such permittivity has a check against measurements.", "A finer k-mesh moved a soft mode's force constant by up to 0.1 eV/Å² in rutile, anatase and SrTiO₃, which is about 3% of a permittivity of 100, and 30% of one of 1,000. Equivalent axes can differ by as much. Four cases were repeated whole on finer meshes, which moved their gaps by under 1%.", "In the first 63 repeats in Quantum ESPRESSO, with other potentials, PBEsol's 1/ε differed by a median 3%. Soft crystals differed more: KTaO₃'s permittivity was about 330 here and 2,500 there, and BaO's 109 and 75.", "A doped cell is one arrangement, and not an average over them. So the arrangement, and the cell's shape, can decide the sign of a change, and of a trend with the share.", "The learned potential slightly favours polar forms. Of the first 135 cells that were searched again from another seed, two ended lower, by 1 and 4 meV per formula unit. "], "doubts": ["Some of these results are doubtful; see the notes after them."], "gap_eV": {"HSE06": 3.66, "dielectric-dependent hybrid": 3.38}, "dielectric-dependent_hybrid's_share_of_exact_exchange": 0.142, "space_group": {"r²SCAN+rVV10": "P1, whose arrangement is itself polar", "PBEsol": "P1, whose arrangement is itself polar", "LDA": "P1, whose arrangement is itself polar"}, "changes": {"from": "rutile TiO₂, stress-free", "1000 over the mean static permittivity": {"methods_agree_on_the_sign": "yes"}, "the gap, in eV": {"HSE06": 0.26, "dielectric-dependent hybrid": 0.38, "methods_agree_on_the_sign": "yes"}}, "notes_on_the_results": {"doubts": ["In PBEsol a vibration that carries a dipole is so soft that the static permittivity along c (the most polarisable axis in PBEsol) is uncertain by more than 20%.", "In r²SCAN+rVV10, PBEsol and the LDA the cell is polar, so its permittivity may be a frozen ferroelectric's, and far from that at room temperature."]}, "run_times": ["a search with the learned potential PET-MAD, 2 runs (71 atoms): 801 to 1,197 s each on 16 vCPUs (AMD EPYC).", "a search with the learned potential PET-MAD, 2 runs (71 atoms): 946 to 1,165 s each on 32 vCPUs (AMD EPYC, Intel Xeon).", "PBEsol relaxation in VASP, 32 runs (71 atoms): 407 to 2,233 s each on 32 vCPUs (AMD EPYC, Intel Xeon).", "PBEsol forces on displaced atoms in VASP, 80 runs (71 atoms): 1,910 to 6,122 s each on 32 vCPUs (AMD EPYC, Intel Xeon).", "forces on displaced atoms in VASP, with no result as it passed its time limit: 9,004 s on 32 vCPUs (Intel Xeon).", "r²SCAN+rVV10 relaxation in VASP, 8 runs (71 atoms): 1,906 to 4,718 s each on 32 vCPUs (AMD EPYC, Intel Xeon).", "PBEsol permittivity and Born charges by perturbation theory in VASP, 5 runs (71 atoms): 6,145 to 23,573 s each on 32 vCPUs (AMD EPYC, Intel Xeon).", "r²SCAN+rVV10 forces on displaced atoms in VASP, 36 runs (71 atoms): 1,310 to 4,960 s each on 32 vCPUs (AMD EPYC, Intel Xeon).", "r²SCAN+rVV10 relaxation under constant forces in VASP, 11 runs (71 atoms): 1,665 to 5,406 s each on 32 vCPUs (AMD EPYC, Intel Xeon).", "r²SCAN+rVV10 levels on a fine mesh in VASP (71 atoms): 3,383 s on 32 vCPUs (AMD EPYC).", "PBEsol relaxation under constant forces in VASP, 11 runs (71 atoms): 515 to 1,556 s each on 32 vCPUs (AMD EPYC, Intel Xeon).", "PBEsol levels on a fine mesh in VASP, 3 runs (71 atoms): 1,574 to 3,385 s each on 32 vCPUs (AMD EPYC).", "LDA relaxation in VASP, 7 runs (71 atoms): 633 to 2,146 s each on 32 vCPUs (AMD EPYC, Intel Xeon).", "LDA forces on displaced atoms in VASP, 27 runs (71 atoms): 947 to 3,378 s each on 32 vCPUs (AMD EPYC, Intel Xeon).", "LDA permittivity and Born charges by perturbation theory in VASP, 2 runs (71 atoms): 6,932 to 9,228 s each on 32 vCPUs (AMD EPYC, Intel Xeon).", "LDA relaxation under constant forces in VASP, 7 runs (71 atoms): 1,209 to 1,996 s each on 32 vCPUs (AMD EPYC, Intel Xeon).", "LDA levels on a fine mesh in VASP (71 atoms): 3,259 s on 32 vCPUs (AMD EPYC).", "HSE06 single point in VASP, 2 runs (71 atoms): 4,842 to 5,007 s each on 32 vCPUs (AMD EPYC, Intel Xeon).", "dielectric-dependent hybrid single point in VASP (71 atoms): 5,255 s on 32 vCPUs (AMD EPYC)."]}